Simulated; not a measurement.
{"formula": "MgRh", "space_group": "Pm-3m", "property": "surface energy and work function", "of": {"face": "(1 1 1)", "termination": "half a plane of Rh, with Mg at 0.89 Å beneath it as cut"}, "method": {"name": "r²SCAN on a slab", "program": "dft", "known_error": "In our r²SCAN tests, work functions were 0.2 eV too low on average and up to 0.7 (37 faces of 16 crystals), and five elements' mean surface energies within 21% of measurement; compounds' are untested."}, "notes": ["The surface stress is rough: in our test on one face of a metal, it went from 0.8 to 1.9 N/m with the mesh and the thickness.", "The cut leaves half of one plane on each side, and a face that ends in a whole plane can have very different values.", "The cut breaks 36.3 Mg–Rh (2.68 Å), 18.1 Mg–Mg (3.09 Å) and 18.1 Rh–Rh (3.09 Å) bonds per nm², for the two new faces together.", "The slab is bare and stoichiometric. A learned potential (PET-OMat) chose its cut and starting positions, from which r²SCAN relaxed it. A reconstruction may have been missed, and no other thickness was tried."], "structure": {"cell": {"a": 3.09}, "sites": [["Mg", "1a", 0, 0, 0], ["Rh", "1b", 0.5, 0.5, 0.5]], "relaxed_in": "r²SCAN", "starting_structure": "a measured one from the Crystallography Open Database", "slab": {"atoms": 36, "thickness_A": 16.1, "surface_cell": {"a": 4.37, "b": 7.57, "gamma": 90.0}}}, "values": {"surface_energy_J_per_m2": 1.97, "work_function_eV": 4.12, "tensile_surface_stress_averaged_over_directions_N_per_m": 1.2, "outer_atoms_move_out_from_slab_middle_A": {"Rh": -0.44}}, "ground_state": {"method": "r²SCAN", "program": "dft", "energy_above_hull_meV_per_atom": 0, "magnetic_order": "none"}, "notes_on_the_results": {"notes": ["Another cut of this face gives 2.08 J/m², as the mean of its two sides."]}, "run_times": {"this_property": ["The learned potential PET-OMat, first guess at the structure, which DFT may not use (2 atoms): 12 s on 4 vCPUs (AMD EPYC).", "The learned potential PET-OMat, screening and relaxations of candidate slabs, 3 runs (at most 112 atoms): from 29 s (1 face) to 53 s (7 faces) on 16 vCPUs (AMD EPYC), summing to 2.0 min.", "r²SCAN relaxation in a fixed cell (14 atoms, 108 k-points, cell with vacuum, 5 steps): 43 s on 4 vCPUs (Intel Xeon 6975P-C).", "r²SCAN relaxation in a fixed cell, 3 runs (cell with vacuum): from 11 s (10 atoms, 144 k-points, 4 steps) to 74 s (36 atoms, 45 k-points, 6 steps) on 16 vCPUs (AMD EPYC), summing to 1.8 min.", "r²SCAN single point, 3 runs (cell with vacuum): from 16 s (18 atoms, 169 k-points) to 59 s (36 atoms, 104 k-points) on 16 vCPUs, summing to 2.0 min.", "r²SCAN single point, 5 runs: from 11 s (2 atoms, 6,804 k-points) to 52 s (4 atoms, 3,848 k-points) on 4 vCPUs, summing to 2.1 min.", "Together these used 1.7 vCPU-hours.", "These runs were for 4 cuts of its faces together."]}}